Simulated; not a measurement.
{"formula": "Sr3Mn2O7", "space_group": "I4/mmm", "property": "Bader charges", "method": {"name": "r²SCAN+U (U = 1.7 eV on Mn), with Bader's analysis of the density", "program": "our DFT code", "known_error": "In our tests on over 100 crystals, our DFT code's and VASP's mean charges of an element differed by 0.01 e in the median, and by about 0.3 e at most, in perchlorates, where our DFT code's match a calculation with all the electrons."}, "notes": ["Sites are numbered by element in the order of the structure's list, and are given only where an element's atoms differ by 0.05 e or more.", "A Bader charge is not an oxidation state: in a salt it's usually smaller, and in an alloy it also counts how the atoms share the space.", "Our own script averages the atoms' charges, and gives any maximum of the density on a bond between two like atoms of a non-metal or metalloid to those atoms.", "The remaining notes are on the crystal's structure and ground state.", "In our tests on oxides, the gap in r²SCAN with a U missed measured ones by 0.5 eV on average, and was about as often too wide as too narrow.", "r²SCAN+U can choose the wrong magnetic order, or give one to a crystal that really has none."], "values": {"mean_charges_e": {"Sr": 1.6, "Mn": 2.01, "O": -1.26}, "charges_of_unlike_sites_e": {"O1": -1.25, "O2": -1.32, "O3": -1.23}, "mean_basin_volumes_Å3": {"Sr": 15.4, "Mn": 6.5, "O": 12.2}}, "structure": {"cell": {"a": 3.796, "c": 20.079}, "sites": [["Sr", "2a", 0, 0, 0], ["Sr", "4e", 0, 0, 0.1835], ["Mn", "4e", 0, 0, 0.4035], ["O", "2b", 0, 0, 0.5], ["O", "4e", 0, 0, 0.3085], ["O", "8g", 0, 0.5, 0.0957]], "relaxed_in": "r²SCAN+U (U = 1.7 eV on Mn)", "starting_structure": "a calculated one from the Materials Project"}, "ground_state": {"method": "r²SCAN+U", "program": "our DFT code", "energy_above_hull_meV_per_atom": 13, "magnetic_order": "antiferromagnetic"}, "run_times": {"this_property": ["Our DFT code, r²SCAN+U single point with Bader charges (24 atoms, 189 k-points, spin-polarised): 40 s on 16 vCPUs (AMD EPYC)."]}}